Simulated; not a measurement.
{"formula": "Li4SrCu3F12", "space_group": "Im-3", "property": "orbital make-up of the electronic states", "method": {"name": "r²SCAN+U (U = 3 eV on Cu), with Löwdin's projections of the states", "program": "our DFT code", "known_error": "In our tests on eleven compounds of Cr to Ni, VASP's U, which acts on other orbitals than our DFT code's, gave the d states 1 to 9 points more of the valence edge, in one made the lowest empty state another band's, and moved the d states' centre up by up to 0.4 eV and the anion's p down by up to 0.6 in the five where those were compared, while another choice of orbitals often changes a share by 10 to 60% of itself."}, "notes": ["Our DFT code projects the states on free atoms' orbitals, made orthogonal by Löwdin's method, and our own script averages over energy, so counts and shares are approximate.", "A shell's centre is the mean energy of the middle 80% of its filled states, over all its element's atoms, and its marks are the means around their 10% and 90% points. Its count includes its share of the bonds, so a formally empty shell has one too.", "What a shell has below the lowest energy that is counted, as in the 2s bands of N, O and F, is left out, so its count can be short.", "Energies are from the valence-band top, and states are counted down to −12 eV. A shell may have gaps between its marks, so its centre is a mean and needn't be a level. Weight in a distant band can pull a mark far out, and the centre too.", "The U lowers the filled states of the shell that it acts on and raises the empty ones, so these figures depend on its size.", "The shares of the highest filled and the lowest empty state are means over any states that are degenerate with them. Those within 0.3 eV can differ, since a flatter band nearby can outweigh that state.", "The rest of the states lies in shells that aren't named, such as most elements' outer s, or in no orbital, as between the atoms. Most metals' empty p shells aren't projected on, so their neighbours' counts and shares take in part of that weight.", "The empty d shell of Sr is projected on for the shares, and not for the counts.", "The d shell of Sr is wide enough to take in part of the neighbours' states, so its weight in the filled states can be too high.", "The remaining notes are on the crystal's structure and ground state.", "In our tests on five chlorides and bromides, the gap in r²SCAN with a U was up to 1.5 eV too narrow. We have tested no fluoride, whose gap may be several eV too narrow.", "r²SCAN+U can choose the wrong magnetic order, or give one to a crystal that really has none."], "caution": "The crystal's structure or ground state is in some doubt; see the notes after the results.", "structure": {"cell": {"a": 7.406}, "sites": [["Li", "8c", 0.25, 0.25, 0.25], ["Sr", "2a", 0, 0, 0], ["Cu", "6b", 0, 0.5, 0.5], ["F", "24g", 0, 0.1741, 0.3105]], "relaxed_in": "r²SCAN+U (U = 3 eV on Cu)", "starting_structure": "a calculated one from the Alexandria database"}, "values": {"filled_shells": {"Cu 3d": {"electrons_per_atom": 9.1, "centre_eV": -2.29, "lower_mark_eV": -4.6, "upper_mark_eV": -0.6}, "F 2p": {"electrons_per_atom": 5.8, "centre_eV": -2.23, "lower_mark_eV": -4.0, "upper_mark_eV": -0.8}}, "shares_within_0.3_eV_of_the_valence_band_top_percent": {"F 2p": 69, "Cu 3d": 29, "the rest": 2}, "shares_within_0.3_eV_of_the_conduction_band_bottom_percent": {"Cu 3d": 76, "F 2p": 21, "the rest": 3}, "shares_of_the_highest_filled_state_percent": {"F 2p": 71, "Cu 3d": 27, "the rest": 2}, "shares_of_the_lowest_empty_state_percent": {"Cu 3d": 76, "F 2p": 21, "Sr 4d": 1, "the rest": 3}, "other_spins_edge_below_the_valence_band_top_eV": 0.31, "other_spins_edge_above_the_conduction_band_bottom_eV": 2.84, "top_and_bottom_have_opposite_spins": true}, "ground_state": {"method": "r²SCAN+U", "program": "our DFT code", "energy_above_hull_meV_per_atom": 0, "magnetic_order": "ferromagnetic", "kind_of_order_is_decided_in_this_method": false}, "notes_on_the_results": {"notes": ["The remaining notes are on the crystal's structure and ground state.", "The magnetic order is undecided, since the lowest states are too close to rank with confidence.", "The electrons with a U may settle in several states, and this is the lowest that a search found in this cell."]}, "run_times": {"this_property": ["Our DFT code, r²SCAN+U single point with density of states, 2 runs (20 atoms, 5×5×5 k-mesh, 11×11×11 k-mesh for the density of states, spin-polarised): 15 to 17 s each on 16 vCPUs (AMD EPYC).", "Of these, the runs added for the analysis of the shells (methods run: r²SCAN+U) used 4.0 vCPU-minutes.", "Of these, the runs added for the analysis of the band edges (methods run: r²SCAN+U) used 4.5 vCPU-minutes.", "A calculation may also rest on runs that weren't added for it."]}}